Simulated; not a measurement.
{"formula": "BaLa2ZnS5", "space_group": "I4/mcm", "property": "point defect", "of": {"defect": "Mg on La's site"}, "method": {"name": "HSE06 supercell at one k-point, with the atoms held where r²SCAN left them after a search in PBEsol, and corrected for its size", "program": "VASP 6.6.1, with our DFT code for the band gap and the permittivities, and pydefect 0.10.1 for the correction", "known_error": "Only two deep acceptors' levels were checked, which were 0.06 and 0.13 eV deeper than measured."}, "notes": ["Charges from +3 to −1 were calculated, in a supercell of 72 atoms whose images lie 11.3 Å apart. There, at one mean-value k-point, away from Γ, VASP relaxed 17 defect structures with PBEsol, and then, with r²SCAN, the best at each charge that the defect held. A relaxation stops, often at its first step in the second functional, once it is predicted to gain under 4 meV more in the first or 8 meV in the second, and that gain is counted. One that runs out of steps may have up to 50 meV left. The size correction (after Kumagai and Oba) uses a static permittivity of 20 to 22 by axis.", "This Mg has no valence electron left to give once the defect's charge is −1, so at +1 and +3 the further holes are on the host's atoms. Only the nearest neighbours are listed, so longer bonds may be left out.", "The remaining notes are on the crystal's structure and ground state.", "The gap in r²SCAN is typically 20 to 30% too narrow, by our tests."], "caution": "Some of these results are doubtful; see the notes after them.", "structure": {"cell": {"a": 8.009, "c": 13.671}, "sites": [["Ba", "4a", 0, 0, 0.25], ["La", "8h", 0.1632, 0.6632, 0], ["Zn", "4b", 0, 0.5, 0.25], ["S", "4c", 0, 0, 0], ["S", "16l", 0.1495, 0.6495, 0.3633]], "relaxed_in": "r²SCAN", "starting_structure": "a measured one from the Crystallography Open Database"}, "values": {"host_band_gap_eV": 2.33, "stable_charges": null, "transition_levels": [{"charges": "+3/+1", "above_valence_band_eV": null, "below_conduction_band_eV": null}, {"charges": "+1/-1", "above_valence_band_eV": 0.7, "below_conduction_band_eV": 1.63}]}, "ground_state": {"method": "r²SCAN", "program": "our DFT code", "energy_above_hull_meV_per_atom": 0, "magnetic_order": "none"}, "notes_on_the_results": {"notes": ["VASP then ran HSE06 on five of the defect's structures and on the perfect cell, with the atoms held. Those are the states that were stable in r²SCAN or might become so, and the hybrid hasn't tested any other charge. The valence-band top is the perfect cell's highest level, moved by r²SCAN's step from its k-point to the true top, and the gap of 2.3 eV is HSE06's by our DFT code.", "As the Fermi level rises through the gap, the defect's charge seems to go from +3 to +1, then −1. (+3/+1) isn't settled: at a charge of +2, its electron might trap itself in so polar a crystal, and no distortion that would trap it was calculated. Whatever that state's energy, the charges +3 and +1 cross 0.03 eV above the valence-band top and 2.30 eV below the conduction-band bottom. The charge of +1 may not be stable at all, since the state at a charge of +2 may lie lower. (+1/−1) lies 0.70 eV above the valence-band top and 1.63 eV below the conduction-band bottom. It takes more than one electron at once (negative U), and there the charge 0 lies 0.51 eV higher.", "Counting from the valence-band top, the study from r²SCAN's energies, in the same gap, has (+1/−1) at 0.60 eV.", "At a charge of −1, it has 5 S at 2.41 to 2.72 Å, where La had 8 S at 2.83 to 3.13 Å (of which 3 S are now 3.69 to 3.96 Å away), and lies 0.8 Å off the site. At a charge of +1, it has 6 S at 2.52 to 3.12 Å, where La had 8 S at 2.83 to 3.13 Å (of which 2 S are now 3.45 to 4.12 Å away), and lies 0.7 Å off the site, and one S atom has moved 1.4 Å off its site, and two S have formed a bond of 2.09 Å. At a charge of +3, it has 6 S at 2.47 to 2.80 Å, where La had 8 S at 2.83 to 3.13 Å (of which 2 S are now 3.88 to 4.03 Å away), and lies 1.0 Å off the site, and one S atom has moved 1.8 Å towards the defect's site, and two S have formed a bond of 2.03 Å.", "Much of the conduction-band bottom lies on La, whose 4f levels r²SCAN misplaces, so the defect's levels are less sure than usual."]}, "run_times": {"this_property": ["Our DFT code, r²SCAN single point (18 atoms, 3×3×3 k-mesh): 11 s on 4 vCPUs (AMD EPYC).", "Our DFT code, HSE06 single point with band energies (18 atoms, 3×3×3 k-mesh, bands at 1 k-point): 1.8 min on 16 vCPUs (AMD EPYC).", "Our DFT code, r²SCAN single point with band energies (18 atoms, 75 k-points, bands at 4 k-points): 19 s on 4 vCPUs (AMD EPYC).", "Our DFT code, r²SCAN DFPT Γ-point phonons, permittivity and Born charges with their ground state (18 atoms, 32 k-points, further k-points of its own for the field's response): 43 s on 16 vCPUs (AMD EPYC).", "pydefect, finite-size charge corrections, 31 runs: 2 to 6 s each on 4 vCPUs, summing to 1.9 min.", "Its runs, timed or not, include those on the perfect crystal, and the semilocal search for the defect's structures."]}}